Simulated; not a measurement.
{"formula": "BaZnMnSe3", "space_group": "Cmcm", "property": "magnetic ground state among collinear orders", "method": {"name": "r²SCAN+rVV10", "program": "dft", "known_error": "On insulators without a U in our tests, it told rightly whether a magnet has a net moment or is an antiferromagnet in 124 of 135, missed measured ordered moments by 0.4 μB on average, and gave an order to 9 of 22 that really have none. Its competing phases and elements may have used any of our builds. Put on one zero, their energies agreed within 0.13 meV per atom in nine of ten, but about one magnetic run in fifty ended in another state."}, "notes": ["The moments are spins alone, and a site's is that within a sphere whose radius is about 0.4 of its atom's shortest bond.", "A label such as Se2 counts that element's sites, in the structure's order.", "Without a U, the gap in r²SCAN+rVV10 of a compound with moments on an open d shell can be several times too narrow."], "caution": "Some of these results are doubtful; see the notes after them.", "values": {"magnetic_order": "antiferromagnetic", "kind_of_order_is_decided_in_this_method": true, "net_moment_μB_per_formula_unit": 0.0, "site_moments_μB": {"Mn": [4.46, -4.46], "Se2": [0.03, -0.03]}, "list_of_orders": [{"order": "the ground state's order (spins opposed in none of the Mn–Mn pairs at 4.11 Å, all at 5.14 Å and all at 7.27 Å)", "energy_meV_per_magnetic_atom": -19.8}, {"order": "spins opposed in none of the Mn–Mn pairs at 4.11 Å, all at 5.14 Å and none at 7.27 Å", "energy_meV_per_magnetic_atom": -19.2}, {"order": "spins opposed in all of the Mn–Mn pairs at 4.11 Å, all at 5.14 Å and half at 7.27 Å", "energy_meV_per_magnetic_atom": -16.0}, {"order": "spins opposed in none of the Mn–Mn pairs at 4.11 Å, half at 5.14 Å and all at 7.27 Å", "energy_meV_per_magnetic_atom": -10.8}, {"order": "parallel spins", "energy_meV_per_magnetic_atom": 0}]}, "structure": {"cell": {"a": 4.112, "b": 13.949, "c": 10.289}, "sites": [["Ba", "4c", 0, 0.2488, 0.25], ["Zn", "4c", 0, 0.5322, 0.25], ["Mn", "4a", 0, 0, 0], ["Se", "4c", 0, 0.9322, 0.25], ["Se", "8f", 0, 0.371, 0.5547]], "relaxed_in": "r²SCAN+rVV10", "starting_structure": "a calculated one from the Open Quantum Materials Database"}, "ground_state": {"method": "r²SCAN+rVV10", "program": "dft", "energy_above_hull_meV_per_atom": 48}, "notes_on_the_results": {"notes": ["By their coarse meshes of k-points, the list's energies can be several meV off.", "Spins are parallel out to 4.11 Å, and opposed in all of the Mn–Mn pairs at 5.14 Å and in all at 6.59 Å. The spins form alternating (011) layers, 4.1 Å apart.", "This is the lowest state found from nine collinear starts. The list's distances and energies, per Mn, are from rougher runs with fewer k-points, on the structure relaxed from parallel spins. With the full k-points, and relaxed only where that promised a gain, this state lies 19.9 meV per Mn below parallel spins. Relaxing this order promised next to no gain, so its structure is the one to which the parallel start relaxed. The list leaves out further states, from −10.0 up."]}}